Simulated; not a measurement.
{"formula": "Ag2ZnSnS4", "space_group": "I-42m", "property": "electronic permittivity and Born charges", "method": {"name": "HSE06 perturbation theory, with the ions held, on the structure from r²SCAN", "program": "dft", "known_error": "In our tests of HSE06 on 19 crystals without moments, the electronic permittivity was typically 2% from the measured one, and at worst 35% too low."}, "notes": ["The structure's stability wasn't tested in HSE06.", "The values leave out spin–orbit coupling.", "The remaining notes are on the crystal's structure and ground state.", "A real form can lie above another if it is made at high pressure or temperature. DFT can also misrank two forms, as r²SCAN puts rutile above anatase, and hcp Co above bcc.", "r²SCAN puts Cu's and Ag's filled d levels too high, so such a compound's gap is typically 0.6 to 1.1 eV too narrow, and can close."], "caution": "Some of these results are doubtful; see the notes after them.", "structure": {"cell": {"a": 5.48, "c": 12.211}, "sites": [["Ag", "4d", 0, 0.5, 0.25], ["Zn", "2a", 0, 0, 0], ["Sn", "2b", 0, 0, 0.5], ["S", "8i", 0.2443, 0.2443, 0.1145]], "relaxed_in": "r²SCAN", "starting_structure": "a calculated one from the Materials Project"}, "values": {"electronic_permittivity": null, "refractive_index": null, "principal_refractive_indices": null, "birefringence": null, "reflectance_below_the_gap": null, "electronic_polarisability_Å3_per_formula_unit": null, "electronic_permittivity_tensor": null, "born_charges_e": null}, "ground_state": {"method": "r²SCAN", "program": "dft", "energy_above_hull_meV_per_atom": 20, "magnetic_order": "none"}, "notes_on_the_results": {"notes": ["The numbers that follow are only as calculated, and are too unsure to count as results. The response to a field didn't converge with the k-points of our usual mesh, and no finer one was run.", "Electronic permittivity ε∞, with the ions held: 5.74 in the plane of a and b and 6.10 along c, with a mean of 5.86. Well below the gap and above the vibrations, the mean gives a refractive index of 2.421, and the birefringence is 0.075, with the higher index for a field along c.", "Born charges in e, as means over directions: Ag +1.12, Zn +2.09 (principal values +1.53, +2.37 and +2.37), Sn +3.12, S −1.86 (principal values −2.54, −1.70 and −1.35).", "Where the gap without exact exchange is narrow or closed, as it is here, HSE06's electronic permittivity can be far off.", "The remaining notes are on the crystal's structure and ground state.", "The crystal lies 20 meV per atom above another structure of this formula, one from Alexandria in space group I-4."]}, "run_times": {"this_property": ["HSE06 single point (8 atoms, 75 k-points): 26 s on 16 vCPUs (AMD EPYC).", "HSE06 DFPT permittivity and Born charges with their ground state (8 atoms, 75 k-points): 23 min on 16 vCPUs (Intel Xeon).", "Together these used 6.3 vCPU-hours."]}}